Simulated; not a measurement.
{"formula": "Th2PuP3", "space_group": "Immm", "property": "electric field gradients and quadrupole couplings", "method": {"name": "r²SCAN", "program": "dft", "known_error": "In our tests on 74 crystals, none a known magnet or with a U, 83 quadrupole couplings lay typically 10% from the measured ones, but small ones can be far off, and in four salts with nearly degenerate d orbitals Fe's Mössbauer splittings were mostly 1.6 to 3 times too large."}, "notes": ["The gradients are for atoms at rest. Vzz is the tensor's principal value of largest size. A coupling is the size of eQVzz/h, for the isotope's tabulated quadrupole moment Q (Stone, IAEA, INDC(NDS)-0833, 2021). A site's number counts its element's sites in the structure's order.", "Spin–orbit coupling is left out, which can move the gradients at and beside Th and Pu. In our tests it moved some heavy elements' by next to nothing, and Bi's in Bi₂Se₃ by over half.", "We haven't compared a gradient at Th with measurement, so the known error doesn't cover it.", "The gradients are those of the magnetic state, whose order, uneven filling of the orbitals or slight distortion can give a site a gradient or an asymmetry that the structure's symmetry forbids. Where it makes a site's atoms differ, the largest is given. An NQR line leaves out the hyperfine field of that order, which would split it.", "The remaining notes are on the crystal's structure and ground state.", "A partly filled 5f shell has several states in r²SCAN, and a calculation can end in one that is up to 0.1 eV per atom above the lowest, with another gap and another ranking of the magnetic orders. In our tests, r²SCAN's volumes for metals with moments on plutonium ran from 6% too small to 10% too large.", "The ground state's moments on plutonium are the spins alone, without the orbital moments that spin–orbit coupling brings. The real moments on plutonium, and their order, may be quite different, and in many such metals they vanish.", "DFT can miss strong correlation in the 5f bands of plutonium, so the real states at the Fermi level may be quite different.", "r²SCAN can give a metal moments that are too large, or that the real one lacks, and can choose the wrong order."], "caution": "Some of these results are doubtful; see the notes after them.", "structure": {"cell": {"a": 4.133, "b": 5.842, "c": 12.351}, "sites": [["Th", "4i", 0, 0, 0.3336], ["Pu", "2a", 0, 0, 0], ["P", "2d", 0.5, 0, 0.5], ["P", "4j", 0.5, 0, 0.1645]], "relaxed_in": "r²SCAN", "starting_structure": "a calculated one from the Alexandria database"}, "values": {"sites": {"Th": {"Vzz_1e21_V_per_m2": -0.63, "asymmetry": 0.47, "Vzz_axis": "along b (towards a neighbouring P)", "isotope": "229Th", "quadrupole_coupling_size_MHz": 47.3, "highest_NQR_line_MHz": 13.6}, "Pu": {"Vzz_1e21_V_per_m2": null}, "P1": {"Vzz_1e21_V_per_m2": 0.88, "asymmetry": 0.75}, "P2": {"Vzz_1e21_V_per_m2": -0.57, "asymmetry": 0.24}}}, "ground_state": {"method": "r²SCAN", "program": "dft", "energy_above_hull_meV_per_atom": 8, "magnetic_order": "antiferromagnetic"}, "notes_on_the_results": {"notes": ["In 10²¹ V/m², Vzz comes out as −10.5 (asymmetry 0.33) at Pu. That isn't given as a value, since the f shell may be partly filled, and this calculation can't be relied on for which of its orbitals are filled.", "At P1 and P2, a coarser mesh of k-points may change the gradient by up to a quarter, or by 0.04 × 10²¹ V/m² where it is small."]}, "run_times": {"this_property": ["r²SCAN single point with electric field gradients, 2 runs (12 atoms, spin-polarised): 48 s (288 k-points) and 2.1 min (640 k-points) on 16 vCPUs (Intel Xeon)."]}}